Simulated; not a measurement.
{"formula": "NaTc12Br25", "space_group": "P-1", "property": "electric field gradients and quadrupole couplings", "method": {"name": "r²SCAN+rVV10", "program": "dft", "known_error": "In our tests on 74 crystals, 83 quadrupole couplings of various elements lay typically 10% from the measured ones, and within 25% four times in five, though small ones can be far off."}, "notes": ["The gradients are for atoms at rest. Vzz is the tensor's principal value of largest size. A coupling is the size of eQVzz/h, for the isotope's tabulated quadrupole moment Q (Stone, IAEA, INDC(NDS)-0833, 2021). A site's number counts its element's sites in the structure's order.", "The remaining notes are on the crystal's structure and ground state.", "The gap of a halide in r²SCAN+rVV10 is typically 25 to 35% too narrow, by our tests."], "caution": "Some of these results are doubtful; see the notes after them.", "structure": {"cell": {"a": 9.514, "b": 10.536, "c": 11.236, "alpha": 83.9, "beta": 74.32, "gamma": 87}, "sites": [["Na", "1a", 0, 0, 0], ["Tc", "2i", 0.2513, 0.1178, 0.2799], ["Tc", "2i", 0.2654, 0.2984, 0.428], ["Tc", "2i", 0.3257, 0.2524, 0.1206], ["Tc", "2i", 0.3426, 0.4312, 0.266], ["Tc", "2i", 0.4304, 0.7268, 0.8091], ["Tc", "2i", 0.4925, 0.1412, 0.3532], ["Br", "1e", 0.5, 0.5, 0], ["Br", "2i", 0.0311, 0.2179, 0.412], ["Br", "2i", 0.0927, 0.957, 0.2332], ["Br", "2i", 0.1281, 0.4154, 0.6036], ["Br", "2i", 0.1391, 0.4287, 0.1645], ["Br", "2i", 0.1578, 0.7444, 0.8848], ["Br", "2i", 0.23, 0.2066, 0.9405], ["Br", "2i", 0.2685, 0.6525, 0.3149], ["Br", "2i", 0.2901, 0.9744, 0.5916], ["Br", "2i", 0.4056, 0.5261, 0.7206], ["Br", "2i", 0.435, 0.8447, 0.9862], ["Br", "2i", 0.4463, 0.9505, 0.26], ["Br", "2i", 0.4714, 0.2788, 0.524]], "relaxed_in": "r²SCAN+rVV10", "starting_structure": "a measured one from the Crystallography Open Database"}, "values": {"sites": {"Na": {"Vzz_1e21_V_per_m2": -0.66, "asymmetry": 0.46, "isotope": "23Na", "quadrupole_coupling_size_MHz": 1.66, "highest_NQR_line_MHz": 0.858}, "Tc1": {"Vzz_1e21_V_per_m2": 24.6, "asymmetry": 0.51, "isotope": "99Tc", "quadrupole_coupling_size_MHz": 76.8, "highest_NQR_line_MHz": 12.5}, "Tc2": {"Vzz_1e21_V_per_m2": 22.7, "asymmetry": 0.71, "isotope": "99Tc", "quadrupole_coupling_size_MHz": 70.9, "highest_NQR_line_MHz": 11.3}, "Tc3": {"Vzz_1e21_V_per_m2": 22.1, "asymmetry": 0.56, "isotope": "99Tc", "quadrupole_coupling_size_MHz": 69.0, "highest_NQR_line_MHz": 11.2}, "Tc4": {"Vzz_1e21_V_per_m2": 19.3, "asymmetry": 0.89, "isotope": "99Tc", "quadrupole_coupling_size_MHz": 60.3, "highest_NQR_line_MHz": 9.38}, "Tc5": {"Vzz_1e21_V_per_m2": 22.4, "asymmetry": 0.55, "isotope": "99Tc", "quadrupole_coupling_size_MHz": 69.7, "highest_NQR_line_MHz": 11.3}, "Tc6": {"Vzz_1e21_V_per_m2": 20.7, "asymmetry": 0.59, "isotope": "99Tc", "quadrupole_coupling_size_MHz": 64.5, "highest_NQR_line_MHz": 10.4}, "Br1": {"Vzz_1e21_V_per_m2": 30.2, "asymmetry": 0.23, "Vzz_axis": "at 26° to its shortest bond (to Tc)", "isotope": "79Br", "quadrupole_coupling_size_MHz": 225, "highest_NQR_line_MHz": 114}, "Br2": {"Vzz_1e21_V_per_m2": -26.5, "asymmetry": 0.35, "Vzz_axis": "at 89° to its shortest bond (to Tc)", "isotope": "79Br", "quadrupole_coupling_size_MHz": 198, "highest_NQR_line_MHz": 101}, "Br3": {"Vzz_1e21_V_per_m2": 35.5, "asymmetry": 0.36, "Vzz_axis": "towards a neighbouring Tc", "isotope": "79Br", "quadrupole_coupling_size_MHz": 265, "highest_NQR_line_MHz": 135}, "Br4": {"Vzz_1e21_V_per_m2": 37.7, "asymmetry": 0.22, "Vzz_axis": "towards a neighbouring Tc", "isotope": "79Br", "quadrupole_coupling_size_MHz": 281, "highest_NQR_line_MHz": 142}, "Br5": {"Vzz_1e21_V_per_m2": -34.1, "asymmetry": 0.32, "Vzz_axis": "at 88° to its shortest bond (to Tc)", "isotope": "79Br", "quadrupole_coupling_size_MHz": 255, "highest_NQR_line_MHz": 130}, "Br6": {"Vzz_1e21_V_per_m2": 36.1, "asymmetry": 0.17, "Vzz_axis": "towards a neighbouring Tc", "isotope": "79Br", "quadrupole_coupling_size_MHz": 270, "highest_NQR_line_MHz": 135}, "Br7": {"Vzz_1e21_V_per_m2": 34.2, "asymmetry": 0.33, "Vzz_axis": "towards a neighbouring Tc", "isotope": "79Br", "quadrupole_coupling_size_MHz": 256, "highest_NQR_line_MHz": 130}, "Br8": {"Vzz_1e21_V_per_m2": 36.5, "asymmetry": 0.19, "Vzz_axis": "towards a neighbouring Tc", "isotope": "79Br", "quadrupole_coupling_size_MHz": 272, "highest_NQR_line_MHz": 137}, "Br9": {"Vzz_1e21_V_per_m2": 30.7, "asymmetry": 0.63, "Vzz_axis": "towards a neighbouring Tc", "isotope": "79Br", "quadrupole_coupling_size_MHz": 229, "highest_NQR_line_MHz": 122}, "Br10": {"Vzz_1e21_V_per_m2": -32.9, "asymmetry": 0.32, "Vzz_axis": "at 89° to its shortest bond (to Tc)", "isotope": "79Br", "quadrupole_coupling_size_MHz": 246, "highest_NQR_line_MHz": 125}, "Br11": {"Vzz_1e21_V_per_m2": -30.7, "asymmetry": 0.28, "Vzz_axis": "at 88° to its shortest bond (to Tc)", "isotope": "79Br", "quadrupole_coupling_size_MHz": 229, "highest_NQR_line_MHz": 116}, "Br12": {"Vzz_1e21_V_per_m2": -29.8, "asymmetry": 0.28, "Vzz_axis": "at 89° to its shortest bond (to Tc)", "isotope": "79Br", "quadrupole_coupling_size_MHz": 222, "highest_NQR_line_MHz": 113}, "Br13": {"Vzz_1e21_V_per_m2": -30.3, "asymmetry": 0.34, "Vzz_axis": "at 89° to its shortest bond (to Tc)", "isotope": "79Br", "quadrupole_coupling_size_MHz": 226, "highest_NQR_line_MHz": 115}}}, "ground_state": {"method": "r²SCAN+rVV10", "program": "dft", "energy_above_hull_meV_per_atom": 0, "magnetic_order": "none"}, "notes_on_the_results": {"notes": ["By Löwdin's projections, Br4's p orbital along the axis of Vzz holds 1.58 electrons, and the two across it 1.91 each on average; Br6's p orbital along the axis of Vzz holds 1.59 electrons, and the two across it 1.93 each on average; Br8's p orbital along the axis of Vzz holds 1.58 electrons, and the two across it 1.91 each on average. These counts move charge from anions to cations, so they compare only between sites with like neighbours, and to about 0.03 electron. In our tests such counts followed large changes of a gradient, but not always those of about 10%.", "Where the asymmetry is near 1, Vzz's sign and axis say little."]}, "run_times": {"this_property": ["r²SCAN+rVV10 single point with electric field gradients (38 atoms, 36 k-points): 1.8 min on 16 vCPUs (AMD EPYC).", "r²SCAN+rVV10 single point (38 atoms, 36 k-points): 1.7 min on 16 vCPUs (AMD EPYC).", "Together these used 56 vCPU-minutes."]}}